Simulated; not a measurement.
{"formula": "BaAu6Si", "space_group": "R-3m", "property": "Bader charges", "method": {"name": "r²SCAN, with Bader's analysis of the density", "program": "our DFT code", "known_error": "In our tests on over 100 crystals, our DFT code's and VASP's mean charges of an element differed by 0.01 e in the median, and by about 0.3 e at most, in perchlorates, where our DFT code's match a calculation with all the electrons."}, "notes": ["A Bader charge is not an oxidation state: in a salt it's usually smaller, and in an alloy it also counts how the atoms share the space.", "Our own script averages the atoms' charges, and gives any maximum of the density on a bond between two like atoms of a non-metal or metalloid to those atoms.", "Electrons between the atoms, as in an electride, count as an atom's unless the density has a maximum there.", "The values leave out spin–orbit coupling."], "structure": {"cell": {"a": 6.695, "c": 13.725}, "sites": [["Ba", "3a", 0, 0, 0], ["Au", "18h", 0.137, 0.863, 0.234], ["Si", "3b", 0, 0, 0.5]], "relaxed_in": "r²SCAN", "starting_structure": "a calculated one from the Alexandria database"}, "values": {"mean_charges_e": {"Ba": 1.45, "Au": -0.44, "Si": 1.2}, "mean_basin_volumes_Å3": {"Ba": 25.5, "Au": 23.5, "Si": 11.1}}, "ground_state": {"method": "r²SCAN", "program": "our DFT code", "energy_above_hull_meV_per_atom": 40, "magnetic_order": "none"}, "run_times": {"this_property": ["Our DFT code, r²SCAN single point with Bader charges (8 atoms, 676 k-points): 18 s on 4 vCPUs (AMD EPYC)."]}}